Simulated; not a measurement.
{"formula": "Ca2CrVO7", "space_group": "Cm", "property": "magnetic ground state among collinear orders", "method": {"name": "r²SCAN+U (U = 1 eV on Cr and 1 eV on V)", "program": "dft", "known_error": "On oxides and halides with a U in our tests, it told rightly whether a magnet has a net moment or is an antiferromagnet in 158 of 184, missed measured ordered moments by 0.3 μB on average, and gave an order to 10 of 11 that really have none."}, "notes": ["The moments are spins alone, and a site's is that within a sphere whose radius is about 0.4 of its atom's shortest bond.", "A label such as O1 counts that element's sites, in the structure's order."], "caution": "Some of these results are doubtful; see the notes after them.", "structure": {"cell": {"a": 7.193, "b": 9.232, "c": 4.945, "beta": 101.69}, "sites": [["Ca", "4b", 0, 0.1969, 0], ["Cr", "2a", 0.2704, 0, 0.5883], ["V", "2a", 0.7222, 0, 0.4153], ["O", "2a", 0.1197, 0, 0.2867], ["O", "2a", 0.497, 0, 0.5041], ["O", "2a", 0.8852, 0, 0.7145], ["O", "4b", 0.2417, 0.3496, 0.2258], ["O", "4b", 0.2611, 0.1479, 0.7846]], "relaxed_in": "r²SCAN+U (U = 1 eV on Cr and 1 eV on V)", "starting_structure": "a calculated one from the Open Quantum Materials Database"}, "values": {"magnetic_order": "ferromagnetic", "kind_of_order_is_decided_in_this_method": false, "net_moment_μB_per_formula_unit": 1.0, "magnetisation_T": 0.072, "site_moments_μB": {"Cr": 0.76, "O1": -0.04}, "list_of_orders": [{"order": "spins opposed in all of the Cr–Cr pairs at 4.95 Å and half at 5.85 Å", "energy_meV_per_magnetic_atom": -0.2}, {"order": "spins opposed in all of the Cr–Cr pairs at 4.95 Å and none at 5.85 Å", "energy_meV_per_magnetic_atom": -0.1}, {"order": "spins opposed in all of the Cr–Cr pairs at 4.95 Å and all at 5.85 Å", "energy_meV_per_magnetic_atom": -0.1}, {"order": "spins opposed in none of the Cr–Cr pairs at 4.95 Å and half at 5.85 Å", "energy_meV_per_magnetic_atom": 0.0}, {"order": "parallel spins", "energy_meV_per_magnetic_atom": 0}]}, "ground_state": {"method": "r²SCAN+U", "program": "dft", "energy_above_hull_meV_per_atom": 53}, "notes_on_the_results": {"notes": ["By their coarse meshes of k-points, the list's energies can be several meV off.", "The lowest orders that were compared lie within 1 meV per magnetic atom of each other, so in this method the crystal would order only below about 10 K, if at all, unless other pairs of spins couple more strongly.", "The magnetic order is undecided, since the lowest states are too close to rank with confidence. One of them has opposed spins and no net moment, and the values are for another.", "No state is clearly lower than this one, of those found from seven collinear starts. The list's distances and energies, per Cr, are from rougher runs with fewer k-points, on the structure relaxed from parallel spins. With the full k-points, and relaxed only where that promised a gain, the best other state lies 0.1 meV per Cr lower. That is so slight that parallel spins are shown by convention. The gap depends on the order: in r²SCAN+U and on the same k-points, another state, with opposed spins and no net moment, has a gap that is 0.23 eV wider. The list leaves out further states, from +0.1 up.", "The electrons with a U may settle in several states, and this is the lowest that a search found in this cell.", "In our tests on oxides of tetravalent or pentavalent Cr, so narrow a gap in r²SCAN with a U was typically a quarter of HSE06's. So it may be several times too narrow, though the only one that we could set against measurement was too wide."]}}